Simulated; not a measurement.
{"formula": "YNi2B2C", "space_group": "I4/mmm", "property": "relaxed structure and ground state", "method": {"name": "BEEF-vdW", "program": "VASP 6.6.1", "in_general": "The crystal is relaxed with density functional theory in VASP, a plane-wave PAW code, using BEEF-vdW, a nonlocal van der Waals functional that was trained on molecules, solids and surfaces, with spin. DFT starts from a learned potential's guess (PET-MAD or PET-OMat) where that lies near the starting structure, and from the starting structure too where the guess goes far. A few collinear magnetic orders are tried wherever a moment survives, and the relaxation keeps the starting symmetry unless such an order lowers it. All this is at 0 K, for perfectly ordered crystals, without zero-point energy, spin–orbit coupling or a Hubbard U. VASP gives the energies, forces and stresses, and our own optimiser moves the atoms and the cell, with the stress corrected for the finite cutoff."}, "values": {"volume_Å3_per_atom": 10.99, "density_g_per_cm3": 6.04, "formation_energy_eV_per_atom": -0.499, "band_gap_eV": 0.0, "magnetic_order": "none"}, "structure": {"cell": {"a": 3.556, "c": 10.427}, "sites": [["Y", "2a", 0, 0, 0], ["Ni", "4d", 0, 0.5, 0.25], ["B", "4e", 0, 0, 0.3571], ["C", "2b", 0, 0, 0.5]], "relaxed_in": "BEEF-vdW", "starting_structure": "a calculated one from the Materials Project", "before_relaxation": {"space_group": "I4/mmm", "cell": {"a": 3.549, "c": 10.373}, "sites": [["Y", "2a", 0, 0, 0], ["Ni", "4d", 0, 0.5, 0.25], ["B", "4e", 0, 0, 0.3561], ["C", "2b", 0, 0, 0.5]]}}, "notes_on_the_results": {"notes": ["Relaxed YNi₂B₂C: space group I4/mmm, 6 atoms in the primitive cell, 10.99 Å³ per atom, 6.04 g/cm³", "Neighbours: Y has 4 C at 2.51 Å, 8 B at 2.92 Å, 8 Ni at 3.16 Å and 4 Y at 3.56 Å. Ni has 4 B at 2.10 Å, 4 Ni at 2.51 Å and 4 Y at 3.16 Å [NiB₄ tetrahedron, angles 106 to 116°]. B has 1 C at 1.49 Å and 4 Ni at 2.10 Å. C has 2 B at 1.49 Å (180° apart) and 4 Y at 2.51 Å.", "Formation energy: −0.499 eV per atom, from hcp Y (space group P6_3/mmc), ferromagnetic fcc Ni (space group Fm-3m), α-rhombohedral B (space group R-3m) and graphite (space group P6_3/mmc).", "Magnetism: no moments. No lower state came from starting with parallel spins.", "Band gap (BEEF-vdW): none, so it is a metal. The density of states at the Fermi level, averaged over about 0.1 eV, is 0.59 per eV per atom."]}, "run_times": {"this_calculation": ["VASP, BEEF-vdW single point, 4 runs (6 atoms): from 27 s (400 k-points, light settings) to 57 s (800 k-points) on 16 vCPUs, summing to 3.0 min.", "The learned potential PET-OMat, finite-difference Hessian to precondition DFT's relaxation (6 atoms): 9 s on 4 vCPUs (AMD EPYC).", "VASP, BEEF-vdW relaxation (6 atoms, 288 k-points, 4 steps): 99 s on 16 vCPUs (Intel Xeon).", "VASP, BEEF-vdW single point with band energies (6 atoms, 800 k-points, bands at 172 k-points): 1.9 min on 16 vCPUs (AMD EPYC).", "Together these used 1.7 vCPU-hours."]}}